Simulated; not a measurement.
{"material": "amorphous Al₀.₅Si₀.₅O₀.₇N₀.₇ on GaN", "family": "amorphous insulators on GaN and silicon carbide", "design": {"channel": "GaN", "host": "Al", "guest": "Si", "share": 0.5, "nitrogen": 0.5}, "what": "one periodic stack of amorphous Al₀.₅Si₀.₅O₀.₇N₀.₇ and GaN(0001), with two interfaces", "formula": "Al29Ga120H18N165O43Si29", "method": "Quenched from the melt with the learned potential PET-MAD, and partly relaxed in r²SCAN with the channel's inner planes held. The barriers use this stack's line-up, HSE06 edges for the channel, and dielectric-dependent PBE0 edges for the vibrating glass. The channel is two mirrored halves, whose backs are capped with hydrogen and face each other across a gap.", "check_against_measurements": {"summary": "Barriers for holes were compared with 18 photoemission values from three groups, mostly of simple oxides on GaN. A change of insulator within one group's values was 0.63 eV off, against 1.03 eV for predicting no change, but among the metal oxides alone it was hardly better than predicting no change. Barriers for electrons failed the same check (1.6 eV off, no better than no change), and oxynitrides, the interface's own dipole and the other properties are unchecked.", "properties": {"barrier for holes": {"bar": "missed, with an error in a change of 0.63 eV, where 0.5 was allowed and predicting no change gives 1.03", "least_change_taken_as_resolved": "0.65 eV"}}, "failed": {"barrier for electrons": "an error in a change of 1.63 eV, against a bar of 0.50 and 1.60 for predicting no change"}}, "known_limit": "Against 12 measured cases on GaN and SiC, ten of this method's conduction edges were within about 0.8 eV, as often high as low. MgO's was about 3 eV too low, and that of an oxide of Al and Ti 1.5 eV too high. So a change in the barrier for electrons between insulators was no better than predicting none.", "caveats": ["By our own rule, a cell is partly crystallised if its cations' strongest Bragg peak is over half a perfect crystal's. Glassy ones have 0.15 to 0.4 of it, and some lie between.", "The hybrid's gaps of these glasses can miss those of real films by about 2 eV either way. Silica's is 9.9 eV against a measured 8.9 (Afanas'ev and Stesmans, 2000), and MgO's barriers on GaN are 2.3 eV for holes and 0.1 for electrons, against a measured 1.2 and 2.8 (Supardan and colleagues, 2019)."], "against_photoemission": "This very pair wasn't compared. In the check's Al₂O₃ on GaN, the insulator's conduction edge over the channel's valence edge is 0.13 eV above the median of 3 series of measurements (whose values span 0.8 eV), and the barrier for holes is within 0.1 eV of the median of 2 series of measurements (whose values span 0.8 eV). In the check's Al₀.₆₄Ti₀.₃₆O₁.₆₈ on GaN, the insulator's conduction edge over the channel's valence edge is 1.55 eV above one group's measured value, and the barrier for holes is 0.66 eV above one group's measured value. In the check's SiO₂ on GaN, the barrier for holes is within 0.1 eV of the median of 2 series of measurements (whose values span 1.2 eV). In the check's Si₃N₄ on GaN, the barrier for holes is 0.53 eV above one group's measured value. Nitrogen moves the valence edge, and this design may miss by another amount.", "quench_ps": 13.8, "partly_crystallised": false, "strongest_bragg_peak_of_the_cations": 0.19, "barriers_ev": {"electrons": 3.238, "holes": -0.536}, "r2scan_gap_at_one_k_point_ev": 0.118, "largest_force_left_ev_angstrom": 0.084, "structure_from_learned_potential": {"lattice_angstrom": [[9.567, 5.524, 0.0], [-9.567, 5.524, 0.0], [0.0, 0.0, 47.756]], "sites_fractional": [["Ga", 0.0096, 0.5093, 0.5906], ["Ga", 0.1725, 0.8415, 0.5853], ["Ga", 0.005, 0.0084, 0.587], ["Ga", 0.1698, 0.3389, 0.5857], ["Ga", 0.3397, 0.6808, 0.5864], ["Ga", 0.3319, 0.1748, 0.5844], ["Ga", 0.5064, 0.5104, 0.5908], ["Ga", 0.6719, 0.8425, 0.5856], ["Ga", 0.5057, 0.0133, 0.5864], ["Ga", 0.6757, 0.3502, 0.5851], ["Ga", 0.845, 0.6833, 0.5866], ["Ga", 0.8381, 0.1748, 0.5881], ["N", 0.1685, 0.6722, 0.5736], ["N", 0.3394, 0.0081, 0.5728], ["N", 0.1654, 0.1719, 0.5715], ["N", 0.3408, 0.5089, 0.5753], ["N", 0.5099, 0.849, 0.573], ["N", 0.5036, 0.3449, 0.575], ["N", 0.6702, 0.6722, 0.5747], ["N", 0.8389, 0.0084, 0.5743], ["N", 0.6728, 0.1787, 0.5745], ["N", 0.8457, 0.5136, 0.5742], ["N", 0.0092, 0.8471, 0.5725], ["N", 0.0023, 0.3424, 0.575], ["Ga", 0.1659, 0.6663, 0.533], ["Ga", 0.334, 0.0004, 0.5323], ["Ga", 0.1656, 0.1665, 0.5318], ["Ga", 0.3351, 0.5011, 0.5336], ["Ga", 0.5012, 0.8354, 0.5325], ["Ga", 0.5005, 0.3356, 0.5331], ["Ga", 0.6665, 0.6663, 0.5333], ["Ga", 0.8346, 0.0013, 0.533], ["Ga", 0.6675, 0.1677, 0.533], ["Ga", 0.8366, 0.5024, 0.5332], ["Ga", 0.0012, 0.8353, 0.5322], ["Ga", 1.0, 0.335, 0.5335], ["N", 0.0, 0.5, 0.5197], ["N", 0.1667, 0.8333, 0.5197], ["N", 0.0, 0.0, 0.5197], ["N", 0.1667, 0.3333, 0.5197], ["N", 0.3333, 0.6667, 0.5197], ["N", 0.3333, 0.1667, 0.5197], ["N", 0.5, 0.5, 0.5197], ["N", 0.6667, 0.8333, 0.5197], ["N", 0.5, 0.0, 0.5197], ["N", 0.6667, 0.3333, 0.5197], ["N", 0.8333, 0.6667, 0.5197], ["N", 0.8333, 0.1667, 0.5197], ["Ga", 0.0, 0.5, 0.4787], ["Ga", 0.1667, 0.8333, 0.4787], ["Ga", 0.0, 0.0, 0.4787], ["Ga", 0.1667, 0.3333, 0.4787], ["Ga", 0.3333, 0.6667, 0.4787], ["Ga", 0.3333, 0.1667, 0.4787], ["Ga", 0.5, 0.5, 0.4787], ["Ga", 0.6667, 0.8333, 0.4787], ["Ga", 0.5, 0.0, 0.4787], ["Ga", 0.6667, 0.3333, 0.4787], ["Ga", 0.8333, 0.6667, 0.4787], ["Ga", 0.8333, 0.1667, 0.4787], ["N", 0.1667, 0.6667, 0.4653], ["N", 0.3333, 1.0, 0.4653], ["N", 0.1667, 0.1667, 0.4653], ["N", 0.3333, 0.5, 0.4653], ["N", 0.5, 0.8333, 0.4653], ["N", 0.5, 0.3333, 0.4653], ["N", 0.6667, 0.6667, 0.4653], ["N", 0.8333, 1.0, 0.4653], ["N", 0.6667, 0.1667, 0.4653], ["N", 0.8333, 0.5, 0.4653], ["N", 0.0, 0.8333, 0.4653], ["N", 1.0, 0.3333, 0.4653], ["Ga", 0.1667, 0.6667, 0.4244], ["Ga", 0.3333, 1.0, 0.4244], ["Ga", 0.1667, 0.1667, 0.4244], ["Ga", 0.3333, 0.5, 0.4244], ["Ga", 0.5, 0.8333, 0.4244], ["Ga", 0.5, 0.3333, 0.4244], ["Ga", 0.6667, 0.6667, 0.4244], ["Ga", 0.8333, 1.0, 0.4244], ["Ga", 0.6667, 0.1667, 0.4244], ["Ga", 0.8333, 0.5, 0.4244], ["Ga", 0.0, 0.8333, 0.4244], ["Ga", 1.0, 0.3333, 0.4244], ["N", 0.0, 0.5, 0.411], ["N", 0.1667, 0.8333, 0.411], ["N", 0.0, 0.0, 0.411], ["N", 0.1667, 0.3333, 0.411], ["N", 0.3333, 0.6667, 0.411], ["N", 0.3333, 0.1667, 0.411], ["N", 0.5, 0.5, 0.411], ["N", 0.6667, 0.8333, 0.411], ["N", 0.5, 0.0, 0.411], ["N", 0.6667, 0.3333, 0.411], ["N", 0.8333, 0.6667, 0.411], ["N", 0.8333, 0.1667, 0.411], ["Ga", 0.0, 0.5, 0.37], ["Ga", 0.1667, 0.8333, 0.37], ["Ga", 0.0, 0.0, 0.37], ["Ga", 0.1667, 0.3333, 0.37], ["Ga", 0.3333, 0.6667, 0.37], ["Ga", 0.3333, 0.1667, 0.37], ["Ga", 0.5, 0.5, 0.37], ["Ga", 0.6667, 0.8333, 0.37], ["Ga", 0.5, 0.0, 0.37], ["Ga", 0.6667, 0.3333, 0.37], ["Ga", 0.8333, 0.6667, 0.37], ["Ga", 0.8333, 0.1667, 0.37], ["N", 0.1667, 0.6667, 0.3566], ["N", 0.3333, 1.0, 0.3566], ["N", 0.1667, 0.1667, 0.3566], ["N", 0.3333, 0.5, 0.3566], ["N", 0.5, 0.8333, 0.3566], ["N", 0.5, 0.3333, 0.3566], ["N", 0.6667, 0.6667, 0.3566], ["N", 0.8333, 1.0, 0.3566], ["N", 0.6667, 0.1667, 0.3566], ["N", 0.8333, 0.5, 0.3566], ["N", 0.0, 0.8333, 0.3566], ["N", 1.0, 0.3333, 0.3566], ["H", 0.3333, 1.0, 0.3352], ["H", 0.1667, 0.1667, 0.3352], ["H", 0.3333, 0.5, 0.3352], ["H", 0.5, 0.8333, 0.3352], ["H", 0.6667, 0.6667, 0.3352], ["H", 0.6667, 0.1667, 0.3352], ["H", 0.8333, 0.5, 0.3352], ["H", 0.0, 0.8333, 0.3352], ["H", 1.0, 0.3333, 0.3352], ["Ga", 0.007, 0.5004, 0.0014], ["Ga", 0.1636, 0.8277, 0.0001], ["Ga", 0.9962, 0.9984, 0.9983], ["Ga", 0.1695, 0.3346, 0.0015], ["Ga", 0.3359, 0.6652, 0.0003], ["Ga", 0.3284, 0.1658, 0.0015], ["Ga", 0.5, 0.4981, 0.9977], ["Ga", 0.6632, 0.8271, 0.9987], ["Ga", 0.4925, 0.9953, 0.0011], ["Ga", 0.6624, 0.3315, 0.0029], ["Ga", 0.833, 0.6573, 0.9992], ["Ga", 0.8301, 0.1634, 0.0077], ["N", 0.1698, 0.6655, 0.0147], ["N", 0.3274, 0.9977, 0.0143], ["N", 0.1588, 0.1628, 0.0133], ["N", 0.3352, 0.4993, 0.0142], ["N", 0.5009, 0.8331, 0.0134], ["N", 0.4961, 0.3332, 0.0147], ["N", 0.6687, 0.6612, 0.0124], ["N", 0.8299, 0.9952, 0.0129], ["N", 0.6619, 0.1614, 0.0142], ["N", 0.8369, 0.4965, 0.0138], ["N", 0.9949, 0.83, 0.0114], ["N", 0.9994, 0.3287, 0.0142], ["Ga", 0.1681, 0.6672, 0.0549], ["Ga", 0.3322, 0.9996, 0.0548], ["Ga", 0.1656, 0.1659, 0.0545], ["Ga", 0.3347, 0.5007, 0.0546], ["Ga", 0.5, 0.833, 0.0544], ["Ga", 0.4987, 0.3342, 0.0549], ["Ga", 0.6664, 0.6648, 0.0538], ["Ga", 0.8329, 0.997, 0.0549], ["Ga", 0.6643, 0.1657, 0.0558], ["Ga", 0.8343, 0.5004, 0.0548], ["Ga", 0.9995, 0.8327, 0.0537], ["Ga", 0.0018, 0.3346, 0.0557], ["N", 0.0, 0.5, 0.0678], ["N", 0.1667, 0.8333, 0.0678], ["N", 0.0, 0.0, 0.0678], ["N", 0.1667, 0.3333, 0.0678], ["N", 0.3333, 0.6667, 0.0678], ["N", 0.3333, 0.1667, 0.0678], ["N", 0.5, 0.5, 0.0678], ["N", 0.6667, 0.8333, 0.0678], ["N", 0.5, 0.0, 0.0678], ["N", 0.6667, 0.3333, 0.0678], ["N", 0.8333, 0.6667, 0.0678], ["N", 0.8333, 0.1667, 0.0678], ["Ga", 0.0, 0.5, 0.1088], ["Ga", 0.1667, 0.8333, 0.1088], ["Ga", 0.0, 0.0, 0.1088], ["Ga", 0.1667, 0.3333, 0.1088], ["Ga", 0.3333, 0.6667, 0.1088], ["Ga", 0.3333, 0.1667, 0.1088], ["Ga", 0.5, 0.5, 0.1088], ["Ga", 0.6667, 0.8333, 0.1088], ["Ga", 0.5, 0.0, 0.1088], ["Ga", 0.6667, 0.3333, 0.1088], ["Ga", 0.8333, 0.6667, 0.1088], ["Ga", 0.8333, 0.1667, 0.1088], ["N", 0.1667, 0.6667, 0.1222], ["N", 0.3333, 1.0, 0.1222], ["N", 0.1667, 0.1667, 0.1222], ["N", 0.3333, 0.5, 0.1222], ["N", 0.5, 0.8333, 0.1222], ["N", 0.5, 0.3333, 0.1222], ["N", 0.6667, 0.6667, 0.1222], ["N", 0.8333, 1.0, 0.1222], ["N", 0.6667, 0.1667, 0.1222], ["N", 0.8333, 0.5, 0.1222], ["N", 0.0, 0.8333, 0.1222], ["N", 1.0, 0.3333, 0.1222], ["Ga", 0.1667, 0.6667, 0.1632], ["Ga", 0.3333, 1.0, 0.1632], ["Ga", 0.1667, 0.1667, 0.1632], ["Ga", 0.3333, 0.5, 0.1632], ["Ga", 0.5, 0.8333, 0.1632], ["Ga", 0.5, 0.3333, 0.1632], ["Ga", 0.6667, 0.6667, 0.1632], ["Ga", 0.8333, 1.0, 0.1632], ["Ga", 0.6667, 0.1667, 0.1632], ["Ga", 0.8333, 0.5, 0.1632], ["Ga", 0.0, 0.8333, 0.1632], ["Ga", 1.0, 0.3333, 0.1632], ["N", 0.0, 0.5, 0.1766], ["N", 0.1667, 0.8333, 0.1766], ["N", 0.0, 0.0, 0.1766], ["N", 0.1667, 0.3333, 0.1766], ["N", 0.3333, 0.6667, 0.1766], ["N", 0.3333, 0.1667, 0.1766], ["N", 0.5, 0.5, 0.1766], ["N", 0.6667, 0.8333, 0.1766], ["N", 0.5, 0.0, 0.1766], ["N", 0.6667, 0.3333, 0.1766], ["N", 0.8333, 0.6667, 0.1766], ["N", 0.8333, 0.1667, 0.1766], ["Ga", 0.0, 0.5, 0.2175], ["Ga", 0.1667, 0.8333, 0.2175], ["Ga", 0.0, 0.0, 0.2175], ["Ga", 0.1667, 0.3333, 0.2175], ["Ga", 0.3333, 0.6667, 0.2175], ["Ga", 0.3333, 0.1667, 0.2175], ["Ga", 0.5, 0.5, 0.2175], ["Ga", 0.6667, 0.8333, 0.2175], ["Ga", 0.5, 0.0, 0.2175], ["Ga", 0.6667, 0.3333, 0.2175], ["Ga", 0.8333, 0.6667, 0.2175], ["Ga", 0.8333, 0.1667, 0.2175], ["N", 0.1667, 0.6667, 0.2309], ["N", 0.3333, 1.0, 0.2309], ["N", 0.1667, 0.1667, 0.2309], ["N", 0.3333, 0.5, 0.2309], ["N", 0.5, 0.8333, 0.2309], ["N", 0.5, 0.3333, 0.2309], ["N", 0.6667, 0.6667, 0.2309], ["N", 0.8333, 1.0, 0.2309], ["N", 0.6667, 0.1667, 0.2309], ["N", 0.8333, 0.5, 0.2309], ["N", 0.0, 0.8333, 0.2309], ["N", 1.0, 0.3333, 0.2309], ["H", 0.3333, 1.0, 0.2523], ["H", 0.1667, 0.1667, 0.2523], ["H", 0.3333, 0.5, 0.2523], ["H", 0.5, 0.8333, 0.2523], ["H", 0.6667, 0.6667, 0.2523], ["H", 0.6667, 0.1667, 0.2523], ["H", 0.8333, 0.5, 0.2523], ["H", 0.0, 0.8333, 0.2523], ["H", 1.0, 0.3333, 0.2523], ["Si", 0.7912, 0.9686, 0.7036], ["N", 0.5103, 0.0877, 0.7399], ["N", 0.1591, 0.5077, 0.9142], ["N", 0.782, 0.8191, 0.6826], ["N", 0.8419, 0.6365, 0.8494], ["Si", 0.1822, 0.5071, 0.9483], ["Si", 0.3688, 0.5804, 0.7553], ["O", 0.9643, 0.4768, 0.8649], ["N", 0.0344, 0.6372, 0.7634], ["N", 0.7299, 0.2611, 0.6691], ["N", 0.3256, 0.0411, 0.6714], ["Al", 0.0751, 0.2214, 0.6931], ["N", 0.7947, 0.6482, 0.7917], ["Al", 0.4685, 0.2519, 0.7934], ["O", 0.1728, 0.6828, 0.8155], ["O", 0.9923, 0.5129, 0.6882], ["Al", 0.3985, 0.2479, 0.8912], ["N", 0.1862, 0.8596, 0.6271], ["O", 0.536, 0.6704, 0.7608], ["Al", 0.3206, 0.6668, 0.6915], ["O", 0.9785, 0.0029, 0.9586], ["N", 0.3086, 0.1429, 0.7675], ["N", 0.6412, 0.8545, 0.7206], ["Al", 0.9781, 0.7644, 0.9302], ["Al", 0.7858, 0.076, 0.8906], ["N", 0.7883, 0.4054, 0.7286], ["Si", 0.8723, 0.7243, 0.6919], ["O", 0.1601, 0.27, 0.7262], ["O", 0.2026, 0.3682, 0.961], ["N", 0.4826, 0.5051, 0.9571], ["O", 0.2827, 0.6341, 0.7732], ["O", 0.8075, 0.0282, 0.9234], ["Si", 0.2854, 0.9893, 0.8473], ["Si", 0.5125, 0.67, 0.9436], ["O", 0.522, 0.551, 0.6333], ["Al", 0.9536, 0.4732, 0.7453], ["Si", 0.1869, 0.703, 0.7817], ["Al", 0.5492, 0.7339, 0.8702], ["O", 0.7984, 0.88, 0.7636], ["N", 0.6485, 0.3191, 0.9642], ["Si", 0.0251, 0.8465, 0.6393], ["Al", 0.8133, 0.9212, 0.6469], ["Al", 0.596, 0.2443, 0.6461], ["O", 0.7705, 0.0258, 0.6712], ["N", 0.2817, 0.2665, 0.9156], ["N", 0.3605, 0.724, 0.6239], ["N", 0.02, 0.5337, 0.6331], ["O", 0.8069, 0.1397, 0.6258], ["Al", 0.5875, 0.5001, 0.6646], ["Al", 0.4845, 0.1677, 0.9504], ["N", 0.3819, 0.2307, 0.7163], ["Si", 0.3424, 0.3479, 0.9466], ["O", 0.2303, 0.0249, 0.8182], ["Si", 0.3231, 0.0272, 0.6359], ["Al", 0.3196, 0.828, 0.9473], ["Si", 0.5982, 0.0437, 0.8518], ["N", 0.533, 0.1352, 0.8001], ["O", 0.4884, 0.0805, 0.6259], ["N", 0.8049, 0.3977, 0.9153], ["Si", 0.9843, 0.6569, 0.8641], ["Si", 0.2121, 0.9813, 0.7849], ["N", 0.3148, 0.8175, 0.9101], ["N", 0.6924, 0.1853, 0.8771], ["N", 0.2839, 0.8828, 0.777], ["N", 0.0025, 0.9956, 0.6314], ["Al", 0.4964, 0.7018, 0.6381], ["N", 0.8662, 0.9346, 0.822], ["Si", 0.707, 0.4759, 0.796], ["Si", 0.3466, 0.2017, 0.6823], ["O", 0.1581, 0.7983, 0.9624], ["Si", 0.6526, 0.2952, 0.8955], ["Al", 0.9958, 0.4952, 0.9031], ["Al", 0.3251, 0.6582, 0.8981], ["Al", 0.8065, 0.4193, 0.6926], ["Al", 0.1743, 0.0904, 0.9339], ["O", 0.5076, 0.1895, 0.9144], ["O", 0.7818, 0.3862, 0.8096], ["O", 0.5492, 0.5621, 0.6954], ["Al", 0.8683, 0.2898, 0.8542], ["O", 0.2279, 0.9435, 0.7215], ["O", 0.043, 0.9052, 0.777], ["N", 0.5774, 0.3772, 0.8792], ["N", 0.7767, 0.5579, 0.6741], ["O", 0.6664, 0.833, 0.6254], ["N", 0.2889, 0.1472, 0.6225], ["Al", 0.297, 0.758, 0.842], ["O", 0.8571, 0.6072, 0.9576], ["O", 0.7666, 0.2191, 0.7697], ["O", 0.3421, 0.6079, 0.7226], ["O", 0.1445, 0.2902, 0.6223], ["N", 0.9275, 0.1658, 0.8647], ["N", 0.9917, 0.2848, 0.6685], ["N", 0.7484, 0.1373, 0.827], ["Al", 0.6617, 0.2596, 0.747], ["Al", 0.6454, 0.5093, 0.8526], ["Al", 0.4775, 0.9907, 0.7737], ["N", 0.4242, 0.9588, 0.8454], ["O", 0.0405, 0.4814, 0.9644], ["O", 0.6295, 0.6626, 0.8478], ["Al", 0.7949, 0.7427, 0.8258], ["O", 0.8419, 0.7973, 0.9238], ["O", 0.4551, 0.9988, 0.9623], ["Si", 0.2051, 0.8935, 0.6892], ["N", 0.8847, 0.7098, 0.625], ["Si", 0.7734, 0.4456, 0.9461], ["N", 0.135, 0.9318, 0.9175], ["O", 0.6072, 0.37, 0.77], ["Si", 0.0116, 0.2194, 0.7451], ["O", 0.8861, 0.7261, 0.7252], ["O", 0.5803, 0.9141, 0.7757], ["N", 0.036, 0.8265, 0.6755], ["O", 0.0245, 0.3682, 0.747], ["O", 0.3402, 0.4274, 0.7635], ["N", 0.6618, 0.8099, 0.9599], ["O", 0.0174, 0.1521, 0.7741], ["O", 0.309, 0.1104, 0.8683], ["N", 0.0141, 0.6714, 0.9011], ["N", 0.9212, 0.1067, 0.7175], ["Si", 0.3646, 0.0905, 0.7349], ["Si", 0.0508, 0.4555, 0.6635], ["Si", 0.6401, 0.8357, 0.7573], ["N", 0.3426, 0.6654, 0.9594], ["Si", 0.1812, 0.8322, 0.8982], ["O", 0.2524, 0.7768, 0.6802], ["Al", 0.3041, 0.284, 0.7443], ["O", 0.5677, 0.4141, 0.8183], ["N", 0.5015, 0.6838, 0.9092], ["N", 0.6677, 0.9368, 0.8633], ["O", 0.4933, 0.7387, 0.6746], ["N", 0.161, 0.8169, 0.8609], ["Al", 0.208, 0.7014, 0.6417], ["Al", 0.8521, 0.5439, 0.6395], ["Si", 0.8152, 0.9067, 0.9406], ["Si", 0.8235, 0.1891, 0.6584], ["Si", 0.8249, 0.0359, 0.841], ["Al", 0.9247, 0.7217, 0.762], ["N", 0.2004, 0.203, 0.6718], ["O", 0.4947, 0.3119, 0.664], ["O", 0.2201, 0.5452, 0.6658], ["N", 0.3668, 0.6722, 0.8611], ["Al", 0.9323, 0.9813, 0.7862], ["N", 0.3283, 0.19, 0.962], ["Si", 0.603, 0.7251, 0.6968], ["Si", 0.7086, 0.2162, 0.8005], ["Si", 0.1602, 0.1694, 0.6373], ["O", 0.6944, 0.3932, 0.6239]]}, "structure_after_r2scan": {"lattice_angstrom": [[9.567, 5.524, 0.0], [-9.567, 5.524, 0.0], [0.0, 0.0, 47.756]], "sites_fractional": [["Ga", 0.0077, 0.5051, 0.5903], ["Ga", 0.1709, 0.8375, 0.5856], ["Ga", 0.0033, 0.0039, 0.5876], ["Ga", 0.1681, 0.3341, 0.5858], ["Ga", 0.338, 0.6772, 0.5866], ["Ga", 0.33, 0.1702, 0.5848], ["Ga", 0.5049, 0.5066, 0.5911], ["Ga", 0.6705, 0.8391, 0.5862], ["Ga", 0.5047, 0.01, 0.587], ["Ga", 0.6743, 0.3458, 0.5858], ["Ga", 0.8429, 0.6777, 0.5871], ["Ga", 0.8359, 0.1714, 0.5884], ["N", 0.1672, 0.6693, 0.5734], ["N", 0.3381, 0.0041, 0.5728], ["N", 0.1638, 0.1674, 0.5714], ["N", 0.339, 0.5049, 0.5753], ["N", 0.5092, 0.8462, 0.5731], ["N", 0.5024, 0.341, 0.5752], ["N", 0.6692, 0.6692, 0.5748], ["N", 0.8377, 0.0053, 0.5745], ["N", 0.671, 0.1754, 0.5743], ["N", 0.8432, 0.5091, 0.574], ["N", 0.0073, 0.8429, 0.5727], ["N", 0.0009, 0.3382, 0.5748], ["Ga", 0.1658, 0.6661, 0.5331], ["Ga", 0.3339, 0.9999, 0.5325], ["Ga", 0.1653, 0.1659, 0.532], ["Ga", 0.3349, 0.5005, 0.5338], ["Ga", 0.5013, 0.8354, 0.5328], ["Ga", 0.5004, 0.3354, 0.5335], ["Ga", 0.6664, 0.666, 0.5336], ["Ga", 0.8345, 0.001, 0.5334], ["Ga", 0.6672, 0.1674, 0.5333], ["Ga", 0.8361, 0.5019, 0.5334], ["Ga", 0.001, 0.835, 0.5326], ["Ga", 0.9997, 0.3344, 0.5337], ["N", 0.0, 0.5, 0.5197], ["N", 0.1667, 0.8333, 0.5197], ["N", 0.0, 0.0, 0.5197], ["N", 0.1667, 0.3333, 0.5197], ["N", 0.3333, 0.6667, 0.5197], ["N", 0.3333, 0.1667, 0.5197], ["N", 0.5, 0.5, 0.5197], ["N", 0.6667, 0.8333, 0.5197], ["N", 0.5, 0.0, 0.5197], ["N", 0.6667, 0.3333, 0.5197], ["N", 0.8333, 0.6667, 0.5197], ["N", 0.8333, 0.1667, 0.5197], ["Ga", 0.0, 0.5, 0.4787], ["Ga", 0.1667, 0.8333, 0.4787], ["Ga", 0.0, 0.0, 0.4787], ["Ga", 0.1667, 0.3333, 0.4787], ["Ga", 0.3333, 0.6667, 0.4787], ["Ga", 0.3333, 0.1667, 0.4787], ["Ga", 0.5, 0.5, 0.4787], ["Ga", 0.6667, 0.8333, 0.4787], ["Ga", 0.5, 0.0, 0.4787], ["Ga", 0.6667, 0.3333, 0.4787], ["Ga", 0.8333, 0.6667, 0.4787], ["Ga", 0.8333, 0.1667, 0.4787], ["N", 0.1667, 0.6667, 0.4653], ["N", 0.3333, 1.0, 0.4653], ["N", 0.1667, 0.1667, 0.4653], ["N", 0.3333, 0.5, 0.4653], ["N", 0.5, 0.8333, 0.4653], ["N", 0.5, 0.3333, 0.4653], ["N", 0.6667, 0.6667, 0.4653], ["N", 0.8333, 1.0, 0.4653], ["N", 0.6667, 0.1667, 0.4653], ["N", 0.8333, 0.5, 0.4653], ["N", 0.0, 0.8333, 0.4653], ["N", 1.0, 0.3333, 0.4653], ["Ga", 0.1667, 0.6667, 0.4244], ["Ga", 0.3333, 1.0, 0.4244], ["Ga", 0.1667, 0.1667, 0.4244], ["Ga", 0.3333, 0.5, 0.4244], ["Ga", 0.5, 0.8333, 0.4244], ["Ga", 0.5, 0.3333, 0.4244], ["Ga", 0.6667, 0.6667, 0.4244], ["Ga", 0.8333, 1.0, 0.4244], ["Ga", 0.6667, 0.1667, 0.4244], ["Ga", 0.8333, 0.5, 0.4244], ["Ga", 0.0, 0.8333, 0.4244], ["Ga", 1.0, 0.3333, 0.4244], ["N", 0.0, 0.5, 0.411], ["N", 0.1667, 0.8333, 0.411], ["N", 0.0, 0.0, 0.411], ["N", 0.1667, 0.3333, 0.411], ["N", 0.3333, 0.6667, 0.411], ["N", 0.3333, 0.1667, 0.411], ["N", 0.5, 0.5, 0.411], ["N", 0.6667, 0.8333, 0.411], ["N", 0.5, 0.0, 0.411], ["N", 0.6667, 0.3333, 0.411], ["N", 0.8333, 0.6667, 0.411], ["N", 0.8333, 0.1667, 0.411], ["Ga", 0.0, 0.5, 0.37], ["Ga", 0.1667, 0.8333, 0.37], ["Ga", 0.0, 0.0, 0.37], ["Ga", 0.1667, 0.3333, 0.37], ["Ga", 0.3333, 0.6667, 0.37], ["Ga", 0.3333, 0.1667, 0.37], ["Ga", 0.5, 0.5, 0.37], ["Ga", 0.6667, 0.8333, 0.37], ["Ga", 0.5, 0.0, 0.37], ["Ga", 0.6667, 0.3333, 0.37], ["Ga", 0.8333, 0.6667, 0.37], ["Ga", 0.8333, 0.1667, 0.37], ["N", 0.1667, 0.6667, 0.3566], ["N", 0.3333, 1.0, 0.3566], ["N", 0.1667, 0.1667, 0.3566], ["N", 0.3333, 0.5, 0.3566], ["N", 0.5, 0.8333, 0.3566], ["N", 0.5, 0.3333, 0.3566], ["N", 0.6667, 0.6667, 0.3566], ["N", 0.8333, 1.0, 0.3566], ["N", 0.6667, 0.1667, 0.3566], ["N", 0.8333, 0.5, 0.3566], ["N", 0.0, 0.8333, 0.3566], ["N", 1.0, 0.3333, 0.3566], ["H", 0.3333, 1.0, 0.3352], ["H", 0.1667, 0.1667, 0.3352], ["H", 0.3333, 0.5, 0.3352], ["H", 0.5, 0.8333, 0.3352], ["H", 0.6667, 0.6667, 0.3352], ["H", 0.6667, 0.1667, 0.3352], ["H", 0.8333, 0.5, 0.3352], ["H", 0.0, 0.8333, 0.3352], ["H", 1.0, 0.3333, 0.3352], ["Ga", 0.0056, 0.4985, 0.0013], ["Ga", 0.1661, 0.8273, 0.0007], ["Ga", 0.9896, 0.9926, 0.9979], ["Ga", 0.1672, 0.3311, 0.0008], ["Ga", 0.3317, 0.6613, 0.9997], ["Ga", 0.3256, 0.162, 0.0008], ["Ga", 0.4974, 0.4947, 0.9972], ["Ga", 0.6588, 0.8234, 0.9985], ["Ga", 0.4922, 0.9934, 0.0008], ["Ga", 0.6606, 0.3304, 0.0026], ["Ga", 0.8324, 0.6569, 0.9983], ["Ga", 0.8289, 0.1614, 0.0069], ["N", 0.1677, 0.6617, 0.0152], ["N", 0.3294, 0.9984, 0.0146], ["N", 0.1555, 0.159, 0.0129], ["N", 0.3328, 0.496, 0.014], ["N", 0.497, 0.8297, 0.0134], ["N", 0.4933, 0.3305, 0.0145], ["N", 0.6667, 0.6582, 0.0122], ["N", 0.8253, 0.9919, 0.0133], ["N", 0.6613, 0.1605, 0.0141], ["N", 0.8357, 0.4958, 0.0134], ["N", 0.9947, 0.8278, 0.0116], ["N", 0.9984, 0.3264, 0.0142], ["Ga", 0.168, 0.6667, 0.0549], ["Ga", 0.3327, 0.0, 0.0547], ["Ga", 0.1651, 0.1655, 0.054], ["Ga", 0.3344, 0.5004, 0.0542], ["Ga", 0.4993, 0.8325, 0.0541], ["Ga", 0.4981, 0.334, 0.0545], ["Ga", 0.6663, 0.6643, 0.0534], ["Ga", 0.8323, 0.9968, 0.0547], ["Ga", 0.6642, 0.1655, 0.0554], ["Ga", 0.8343, 0.5008, 0.0544], ["Ga", 0.9991, 0.8322, 0.0534], ["Ga", 0.0017, 0.3341, 0.0554], ["N", 0.0, 0.5, 0.0678], ["N", 0.1667, 0.8333, 0.0678], ["N", 0.0, 0.0, 0.0678], ["N", 0.1667, 0.3333, 0.0678], ["N", 0.3333, 0.6667, 0.0678], ["N", 0.3333, 0.1667, 0.0678], ["N", 0.5, 0.5, 0.0678], ["N", 0.6667, 0.8333, 0.0678], ["N", 0.5, 0.0, 0.0678], ["N", 0.6667, 0.3333, 0.0678], ["N", 0.8333, 0.6667, 0.0678], ["N", 0.8333, 0.1667, 0.0678], ["Ga", 0.0, 0.5, 0.1088], ["Ga", 0.1667, 0.8333, 0.1088], ["Ga", 0.0, 0.0, 0.1088], ["Ga", 0.1667, 0.3333, 0.1088], ["Ga", 0.3333, 0.6667, 0.1088], ["Ga", 0.3333, 0.1667, 0.1088], ["Ga", 0.5, 0.5, 0.1088], ["Ga", 0.6667, 0.8333, 0.1088], ["Ga", 0.5, 0.0, 0.1088], ["Ga", 0.6667, 0.3333, 0.1088], ["Ga", 0.8333, 0.6667, 0.1088], ["Ga", 0.8333, 0.1667, 0.1088], ["N", 0.1667, 0.6667, 0.1222], ["N", 0.3333, 1.0, 0.1222], ["N", 0.1667, 0.1667, 0.1222], ["N", 0.3333, 0.5, 0.1222], ["N", 0.5, 0.8333, 0.1222], ["N", 0.5, 0.3333, 0.1222], ["N", 0.6667, 0.6667, 0.1222], ["N", 0.8333, 1.0, 0.1222], ["N", 0.6667, 0.1667, 0.1222], ["N", 0.8333, 0.5, 0.1222], ["N", 0.0, 0.8333, 0.1222], ["N", 1.0, 0.3333, 0.1222], ["Ga", 0.1667, 0.6667, 0.1632], ["Ga", 0.3333, 1.0, 0.1632], ["Ga", 0.1667, 0.1667, 0.1632], ["Ga", 0.3333, 0.5, 0.1632], ["Ga", 0.5, 0.8333, 0.1632], ["Ga", 0.5, 0.3333, 0.1632], ["Ga", 0.6667, 0.6667, 0.1632], ["Ga", 0.8333, 1.0, 0.1632], ["Ga", 0.6667, 0.1667, 0.1632], ["Ga", 0.8333, 0.5, 0.1632], ["Ga", 0.0, 0.8333, 0.1632], ["Ga", 1.0, 0.3333, 0.1632], ["N", 0.0, 0.5, 0.1766], ["N", 0.1667, 0.8333, 0.1766], ["N", 0.0, 0.0, 0.1766], ["N", 0.1667, 0.3333, 0.1766], ["N", 0.3333, 0.6667, 0.1766], ["N", 0.3333, 0.1667, 0.1766], ["N", 0.5, 0.5, 0.1766], ["N", 0.6667, 0.8333, 0.1766], ["N", 0.5, 0.0, 0.1766], ["N", 0.6667, 0.3333, 0.1766], ["N", 0.8333, 0.6667, 0.1766], ["N", 0.8333, 0.1667, 0.1766], ["Ga", 0.0, 0.5, 0.2175], ["Ga", 0.1667, 0.8333, 0.2175], ["Ga", 0.0, 0.0, 0.2175], ["Ga", 0.1667, 0.3333, 0.2175], ["Ga", 0.3333, 0.6667, 0.2175], ["Ga", 0.3333, 0.1667, 0.2175], ["Ga", 0.5, 0.5, 0.2175], ["Ga", 0.6667, 0.8333, 0.2175], ["Ga", 0.5, 0.0, 0.2175], ["Ga", 0.6667, 0.3333, 0.2175], ["Ga", 0.8333, 0.6667, 0.2175], ["Ga", 0.8333, 0.1667, 0.2175], ["N", 0.1667, 0.6667, 0.2309], ["N", 0.3333, 1.0, 0.2309], ["N", 0.1667, 0.1667, 0.2309], ["N", 0.3333, 0.5, 0.2309], ["N", 0.5, 0.8333, 0.2309], ["N", 0.5, 0.3333, 0.2309], ["N", 0.6667, 0.6667, 0.2309], ["N", 0.8333, 1.0, 0.2309], ["N", 0.6667, 0.1667, 0.2309], ["N", 0.8333, 0.5, 0.2309], ["N", 0.0, 0.8333, 0.2309], ["N", 1.0, 0.3333, 0.2309], ["H", 0.3333, 1.0, 0.2523], ["H", 0.1667, 0.1667, 0.2523], ["H", 0.3333, 0.5, 0.2523], ["H", 0.5, 0.8333, 0.2523], ["H", 0.6667, 0.6667, 0.2523], ["H", 0.6667, 0.1667, 0.2523], ["H", 0.8333, 0.5, 0.2523], ["H", 0.0, 0.8333, 0.2523], ["H", 1.0, 0.3333, 0.2523], ["Si", 0.7851, 0.9552, 0.7038], ["N", 0.5043, 0.0759, 0.7407], ["N", 0.1512, 0.4986, 0.9138], ["N", 0.775, 0.805, 0.6831], ["N", 0.8359, 0.6271, 0.8487], ["Si", 0.1766, 0.5008, 0.9478], ["Si", 0.3612, 0.5683, 0.7558], ["O", 0.9584, 0.4657, 0.8644], ["N", 0.0172, 0.6085, 0.7661], ["N", 0.724, 0.2483, 0.6706], ["N", 0.3183, 0.03, 0.6715], ["Al", 0.07, 0.211, 0.6932], ["N", 0.7787, 0.6372, 0.7913], ["Al", 0.4563, 0.2377, 0.7941], ["O", 0.1652, 0.6689, 0.8166], ["O", 0.9829, 0.5025, 0.6853], ["Al", 0.397, 0.2426, 0.8897], ["N", 0.1832, 0.8509, 0.6271], ["O", 0.5279, 0.6621, 0.7613], ["Al", 0.3126, 0.6541, 0.692], ["O", 0.9521, 0.9831, 0.9597], ["N", 0.2994, 0.1271, 0.7677], ["N", 0.6337, 0.8442, 0.7207], ["Al", 0.9476, 0.7555, 0.9245], ["Al", 0.7755, 0.066, 0.8908], ["N", 0.7793, 0.3978, 0.7296], ["Si", 0.8665, 0.7115, 0.6927], ["O", 0.1559, 0.2525, 0.7262], ["O", 0.1979, 0.3603, 0.9605], ["N", 0.4777, 0.4961, 0.9569], ["O", 0.2721, 0.6173, 0.7739], ["O", 0.7894, 0.0258, 0.9249], ["Si", 0.2804, 0.977, 0.8476], ["Si", 0.5036, 0.6598, 0.9432], ["O", 0.5191, 0.5429, 0.6332], ["Al", 0.9209, 0.4293, 0.7527], ["Si", 0.1742, 0.6844, 0.7826], ["Al", 0.5416, 0.7242, 0.8696], ["O", 0.7919, 0.8736, 0.7632], ["N", 0.6466, 0.3176, 0.9641], ["Si", 0.0221, 0.8367, 0.6398], ["Al", 0.8096, 0.9057, 0.6478], ["Al", 0.5951, 0.2357, 0.6469], ["O", 0.7687, 0.0142, 0.6708], ["N", 0.2815, 0.2613, 0.9146], ["N", 0.3595, 0.7186, 0.6238], ["N", 0.0191, 0.5249, 0.6318], ["O", 0.7957, 0.1377, 0.6256], ["Al", 0.5827, 0.4892, 0.6651], ["Al", 0.4866, 0.1634, 0.9501], ["N", 0.3785, 0.2183, 0.7166], ["Si", 0.3375, 0.3399, 0.946], ["O", 0.2263, 0.0141, 0.8185], ["Si", 0.3192, 0.019, 0.6362], ["Al", 0.3255, 0.8244, 0.947], ["Si", 0.5926, 0.0345, 0.8513], ["N", 0.5292, 0.1267, 0.7999], ["O", 0.4848, 0.0743, 0.626], ["N", 0.7991, 0.3885, 0.9152], ["Si", 0.9787, 0.6451, 0.8625], ["Si", 0.2028, 0.9652, 0.7853], ["N", 0.3067, 0.8072, 0.9101], ["N", 0.6858, 0.1756, 0.8769], ["N", 0.2733, 0.8657, 0.7772], ["N", 0.9983, 0.9857, 0.6315], ["Al", 0.4933, 0.6938, 0.6386], ["N", 0.8609, 0.9247, 0.8221], ["Si", 0.6904, 0.4661, 0.7963], ["Si", 0.3425, 0.1916, 0.6828], ["O", 0.1784, 0.8035, 0.9645], ["Si", 0.648, 0.286, 0.8949], ["Al", 0.9881, 0.4856, 0.9024], ["Al", 0.318, 0.6487, 0.8977], ["Al", 0.803, 0.4084, 0.694], ["Al", 0.1849, 0.0843, 0.9309], ["O", 0.5031, 0.1823, 0.9141], ["O", 0.7669, 0.3808, 0.8113], ["O", 0.5417, 0.5497, 0.6956], ["Al", 0.8638, 0.2777, 0.8545], ["O", 0.2222, 0.9308, 0.7216], ["O", 0.0336, 0.8874, 0.7779], ["N", 0.5751, 0.3707, 0.8791], ["N", 0.7707, 0.5471, 0.6745], ["O", 0.6642, 0.8243, 0.6256], ["N", 0.2832, 0.1375, 0.6224], ["Al", 0.2919, 0.7477, 0.8423], ["O", 0.8494, 0.6069, 0.9558], ["O", 0.7761, 0.2436, 0.7706], ["O", 0.338, 0.597, 0.7228], ["O", 0.1407, 0.2808, 0.622], ["N", 0.9203, 0.1534, 0.8656], ["N", 0.9876, 0.2726, 0.6676], ["N", 0.7463, 0.1312, 0.8267], ["Al", 0.646, 0.2536, 0.7472], ["Al", 0.6401, 0.5012, 0.8523], ["Al", 0.4681, 0.978, 0.7745], ["N", 0.4188, 0.9474, 0.8454], ["O", 0.0374, 0.4766, 0.9647], ["O", 0.6232, 0.6535, 0.8478], ["Al", 0.7876, 0.7328, 0.8254], ["O", 0.8183, 0.7962, 0.9202], ["O", 0.464, 0.9979, 0.9619], ["Si", 0.1997, 0.8822, 0.6895], ["N", 0.8824, 0.6998, 0.6254], ["Si", 0.7691, 0.4425, 0.9453], ["N", 0.1174, 0.915, 0.9175], ["O", 0.5908, 0.3589, 0.7703], ["Si", 0.0081, 0.2042, 0.7448], ["O", 0.883, 0.7155, 0.7258], ["O", 0.5773, 0.9089, 0.776], ["N", 0.0307, 0.8147, 0.6757], ["O", 0.0182, 0.352, 0.745], ["O", 0.3352, 0.4157, 0.7634], ["N", 0.6495, 0.7995, 0.96], ["O", 0.0119, 0.1385, 0.7742], ["O", 0.3035, 0.0967, 0.8693], ["N", 0.0013, 0.6598, 0.9], ["N", 0.9161, 0.0944, 0.717], ["Si", 0.3579, 0.0768, 0.7353], ["Si", 0.0453, 0.4426, 0.6624], ["Si", 0.633, 0.827, 0.7575], ["N", 0.3386, 0.656, 0.9591], ["Si", 0.1707, 0.8182, 0.8985], ["O", 0.2478, 0.7663, 0.6802], ["Al", 0.3002, 0.2714, 0.7447], ["O", 0.5514, 0.4017, 0.8187], ["N", 0.4925, 0.6725, 0.909], ["N", 0.661, 0.9273, 0.8631], ["O", 0.4855, 0.7263, 0.6749], ["N", 0.1547, 0.805, 0.861], ["Al", 0.2057, 0.6911, 0.6421], ["Al", 0.8525, 0.535, 0.6409], ["Si", 0.7996, 0.9018, 0.9406], ["Si", 0.8171, 0.1777, 0.6589], ["Si", 0.8203, 0.0252, 0.8414], ["Al", 0.9153, 0.6998, 0.7629], ["N", 0.1975, 0.1952, 0.6719], ["O", 0.4896, 0.3009, 0.6639], ["O", 0.2149, 0.5362, 0.6654], ["N", 0.3591, 0.6589, 0.861], ["Al", 0.9256, 0.9672, 0.7861], ["N", 0.3261, 0.1819, 0.9612], ["Si", 0.5935, 0.7124, 0.6976], ["Si", 0.7037, 0.2143, 0.8014], ["Si", 0.1562, 0.1612, 0.6377], ["O", 0.6949, 0.3842, 0.6245]]}, "definitions": "The barrier for holes is the channel's valence edge less the insulator's, and that for electrons is the insulator's conduction edge less the channel's. By our own rule, the glass's valence edge passes over one filled level for every 20 anions, which in oxides usually puts it 0.2 to 0.7 eV under the highest, and with nitrogen can put it further. Its conduction edge passes over up to as many empty levels that are spread over fewer than ten atoms.", "run_times": ["r²SCAN and HSE06 on the channel's crystal (4 atoms): 11 s on 16 vCPUs (Intel Xeon).", "melt, quench and vibrations of the glass with PET-MAD, 6 runs (125 atoms): 3,149 to 3,242 s each on 4 vCPUs (AMD EPYC).", "r²SCAN relaxation of the glass in the DFT code, 6 runs (125 atoms): 119 to 479 s each on 16 vCPUs (AMD EPYC).", "levels of the glass in the DFT code, once with HSE06 and twice with dielectric-dependent PBE0, 6 runs (125 atoms): 176 to 347 s each on 16 vCPUs (AMD EPYC, Intel Xeon).", "melt and quench of the insulator on the channel with PET-MAD, 10 runs (314 atoms): 801 to 1,731 s each on 16 vCPUs (AMD EPYC, Intel Xeon).", "r²SCAN relaxation of the stack in the DFT code, 10 runs (404 atoms): 348 to 858 s each on 16 vCPUs (AMD EPYC)."]}